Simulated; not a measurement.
{"formula": "TaCrP4", "space_group": "Cm", "property": "relaxed structure and formation energy", "method": {"name": "r²SCAN", "program": "dft", "known_error": "On magnetic metals in our tests, it missed measured formation enthalpies by 0.08 eV per atom and volumes by 2% on average. Its competing phases and elements may have used any of our builds. Put on one zero, their energies agreed within 0.13 meV per atom in nine of ten, but about one magnetic run in fifty ended in another state."}, "notes": ["A learned potential took the relaxation's first steps, and DFT finished it. No distortion of lower symmetry was looked for, except any that an order of spins or orbitals brings, so the crystal may be unstable against one.", "The values with spin–orbit coupling rest on a further run, with no atom moved and the spins started along c. All the others leave it out.", "The hull is built from a list of measured and predicted phases of these elements, in the same method. Most of those were relaxed by a learned potential and then loosely by DFT, which in a few left the potential's cell as it was.", "In our tests the cohesive energies of 22 transition metals missed by 0.4 eV per atom on average, and a compound carries its elements' errors in proportion.", "The states at the Fermi level are averaged over about 0.1 eV.", "A label such as P1 counts that element's sites, in the structure's order.", "The formation energy is relative to bcc Ta, antiferromagnetic bcc Cr and black P (measured enthalpies usually start from red P or else from white P, which lies higher).", "Our list of phases has no other structure of this formula, so none was compared.", "r²SCAN puts the magnetic metals Cr, Fe and Co too low in energy beside many of their compounds, so one that has been made can seem unstable, most of all where that element is among its competing phases. In our tests, the formation energies of CoSb, Co₂P, Zr₂Co, HfCo₂, FeGe, FeSi and Cr₃Si lay about 0.1 to 0.2 eV per atom above measured ones, but those of Pt's alloys with Cr or Fe (CrPt₃, FePt, FePt₃ and Fe₃Pt) lay about as far below.", "r²SCAN can give a metal moments that are too large, or that the real one lacks, and can choose the wrong order."], "caution": "Some of these results are doubtful; see the notes after them.", "structure": {"cell": {"a": 8.54, "b": 3.241, "c": 7.303, "beta": 119.45}, "sites": [["Ta", "2a", 0, 0, 0], ["Cr", "2a", 0.3192, 0, 0.4042], ["P", "2a", 0.0097, 0, 0.6548], ["P", "2a", 0.2896, 0, 0.7139], ["P", "2a", 0.5634, 0, 0.3045], ["P", "2a", 0.7624, 0, 0.1138]], "relaxed_in": "r²SCAN", "before_relaxation": {"source": "a calculated one from the Open Quantum Materials Database", "space_group": "Cm", "cell": {"a": 8.512, "b": 3.144, "c": 7.371, "beta": 118.97}, "sites": [["Ta", "2a", 0, 0, 0], ["Cr", "2a", 0.3167, 0, 0.4053], ["P", "2a", 0.0076, 0, 0.6568], ["P", "2a", 0.2896, 0, 0.711], ["P", "2a", 0.5633, 0, 0.3121], ["P", "2a", 0.7674, 0, 0.1196]]}}, "values": {"formation_energy_eV_per_atom": -0.48, "energy_above_hull_meV_per_atom": 112, "cohesive_energy_eV_per_atom": 4.64, "band_gap_eV": 0.0, "states_at_fermi_level_per_eV_per_atom": 0.25, "unenhanced_sommerfeld_coefficient_mJ_per_K2_per_mol_of_atoms": 0.59, "density_g_per_cm3": 6.73, "volume_Å3_per_atom": 14.67, "magnetic_order": "antiferromagnetic", "kind_of_order_is_decided_in_this_method": true, "net_moment_μB_per_formula_unit": 0.0, "formation_energy_with_spin_orbit_eV_per_atom": -0.478, "band_gap_with_spin_orbit_eV": 0.0, "states_at_fermi_level_with_spin_orbit_per_eV_per_atom": 0.25, "dimensions_of_bonding": 3, "is_polar": true, "nearest_neighbours_Å": {"P–P": 2.21, "Cr–P": 2.39, "Ta–P": 2.54}, "neighbours": {"Ta": "8 P at 2.54 to 2.58 Å, 1 Cr at 2.87 Å and 2 Ta at 3.24 Å", "Cr": "8 P (2 at 2.39, 1 at 2.40 and 5 at 2.52 Å) and 1 Ta at 2.87 Å", "P1": "3 P (1 at 2.21 and 2 at 2.67 Å), 2 Cr at 2.39 Å and 1 Ta at 2.56 Å", "P2": "3 P (1 at 2.21 and 2 at 2.67 Å), 1 Cr at 2.40 Å and 2 Ta at 2.55 Å", "P3": "3 Cr at 2.52 Å, 2 Ta at 2.58 Å and 3 P (1 at 2.68 and 2 at 2.77 Å)", "P4": "2 Cr at 2.52 Å, 3 Ta (1 at 2.54 and 2 at 2.55 Å) and 3 P (1 at 2.68 and 2 at 2.77 Å)"}, "shortest_distances_of_other_pairs_Å": {"Cr–Cr": 3.24}, "lowest_mixture_of_other_formulas": [{"formula": "TaP2", "space_group": "C2/m", "share_of_atoms": 0.5, "formation_energy_eV_per_atom": -0.754, "structure_is_by_analogy": true}, {"formula": "CrP4", "space_group": "C2/c", "share_of_atoms": 0.278, "formation_energy_eV_per_atom": -0.315, "structure_is_from": "the Materials Project"}, {"formula": "CrP", "space_group": "Pnma", "share_of_atoms": 0.222, "formation_energy_eV_per_atom": -0.571, "structure_is_from": "the Materials Project"}], "energy_above_that_mixture_meV_per_atom": 112}, "notes_on_the_results": {"notes": ["Through its 8 P, Ta shares faces with 2 Ta and 1 Cr, edges with 6 Cr, and corners with 4 Ta. Through its 8 P, Cr shares faces with 1 Ta and 2 Cr, edges with 6 Ta, and corners with 4 Cr.", "In its magnetic order, a distortion shifts atoms by up to 0.07 Å, which is averaged out in the structure that is given.", "It has no gap, as the valence and conduction bands overlap, by at least 0.29 eV.", "With spin–orbit coupling it has no gap, as the valence and conduction bands overlap by at least 0.31 eV. Without it there is none, as they overlap by at least 0.29 eV. The two overlaps come from different k-points, so a change in them needn't all be the coupling's."]}, "run_times": {"relaxation_and_ground_state": ["The learned potential PET-OMat, first guess at the structure, which DFT may not use (6 atoms): 10 s on 4 vCPUs (AMD EPYC).", "r²SCAN single point, 7 runs (6 atoms): from 11 s (108 k-points, spin-polarised) to 25 s (576 k-points, spin-polarised, light settings) on 4 vCPUs (Intel Xeon), summing to 2.3 min.", "r²SCAN single point, 23 runs (spin-polarised): from 7 s (6 atoms, 640 k-points, light settings) to 91 s (24 atoms, 320 k-points) on 16 vCPUs, summing to 9.6 min.", "r²SCAN relaxation, 7 runs (spin-polarised): from 14 s (12 atoms, 240 k-points, 5 steps) to 2.8 min (24 atoms, 120 k-points, 8 steps) on 16 vCPUs (AMD EPYC), summing to 6.1 min.", "r²SCAN single point with band energies, 3 runs (24 atoms, 320 k-points, spin-polarised): from 57 s (bands at 30 k-points) to 3.3 min (bands at 364 k-points) on 16 vCPUs, summing to 5.5 min.", "r²SCAN single point with density of states (24 atoms, 75 k-points, 600-point k-mesh for the density of states, spin-polarised): 85 s on 16 vCPUs (Intel Xeon).", "r²SCAN+SOC single point with density of states (24 atoms, 75 k-points, 600-point k-mesh for the density of states): 3.0 min on 16 vCPUs (AMD EPYC).", "r²SCAN+SOC single point with band energies (24 atoms, 75 k-points, bands at 14 k-points): 45 s on 16 vCPUs (AMD EPYC).", "Together these used 7.2 vCPU-hours."]}}